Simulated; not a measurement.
{"series": "Pairs of an interstitial H with a defect on a site of Ga in zinc-blende GaSb, at the charge 0", "what_changes": "the partner", "about": "These values are gathered from the members' own records, and the series may have further members that aren't given here. A pair of members is compared in the methods that have both. The methods disagree on it if two put it in opposite orders, each by more than any stated margin, and it's otherwise too close to tell if one is within that margin. Signs are counted likewise. A percentage is null where the mean size is within the margin. Agreement between methods doesn't show that they're right.", "quantities": [{"quantity": "the relaxation volume, in Å³", "methods_and_checks": ["Plane-wave PAW DFT, from supercells' stresses, with each method on its own lattice. Against measurements, and as a share of their mean size, HSE06 missed the volumes of 12 dopants in Si, Ge, GaAs and diamond by 20% on average, the pressure shifts of 16 levels in Si, Ge, GaAs and InP by 19%, and the traceless dipoles of 6 defects in Si and diamond by 26%, with every clear sign right. Most of those levels' shifts are largely the band's own. No other host was checked, and so no oxide or nitride."], "members": [{"member": "Be on a site of Ga", "HSE06": -2.1, "DD-r²SCAN": -1.5, "r²SCAN": -1.7}, {"member": "Zn on a site of Ga", "HSE06": 11.8, "DD-r²SCAN": 10.9, "r²SCAN": 10.7}], "agreement": {"margin": 0.7, "all methods": {"on_each_member's_sign": {"agree": 2, "disagree": 0}, "on_each_pair's_order": {"agree": 1, "disagree": 0}}, "DD-r²SCAN against HSE06": {"on_each_member's_sign": {"agree": 2, "disagree": 0}, "on_each_pair's_order": {"agree": 1, "disagree": 0}, "mean_difference": -0.15, "mean_absolute_difference_as_percent_of_the_mean_size": 10.8, "mean_absolute_difference_in_changes_between_members_as_percent_of_their_mean_size": 10.8}, "r²SCAN against HSE06": {"on_each_member's_sign": {"agree": 2, "disagree": 0}, "on_each_pair's_order": {"agree": 1, "disagree": 0}, "mean_difference": -0.35, "mean_absolute_difference_as_percent_of_the_mean_size": 10.8, "mean_absolute_difference_in_changes_between_members_as_percent_of_their_mean_size": 10.8}}}]}